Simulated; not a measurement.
{"formula": "Li3PuSb2", "space_group": "P-3m1", "property": "Bader charges", "method": {"name": "r²SCAN, with Bader's analysis of the density", "program": "our DFT code", "known_error": "In our tests on over 100 crystals, our DFT code's and VASP's mean charges of an element differed by 0.01 e in the median, and by about 0.3 e at most, in perchlorates, where our DFT code's match a calculation with all the electrons."}, "notes": ["A Bader charge is not an oxidation state: in a salt it's usually smaller, and in an alloy it also counts how the atoms share the space.", "Our own script averages the atoms' charges, and gives any maximum of the density on a bond between two like atoms of a non-metal or metalloid to those atoms.", "Electrons between the atoms, as in an electride, count as an atom's unless the density has a maximum there.", "The values leave out spin–orbit coupling.", "The remaining notes are on the crystal's structure and ground state.", "A partly filled 5f shell has several states in r²SCAN, and a calculation can end in one that is up to 0.1 eV per atom above the lowest, with another gap and another ranking of the magnetic orders. In our tests, r²SCAN's volumes for metals with moments on plutonium ran from 6% too small to 10% too large.", "The ground state's moments on plutonium are the spins alone, without the orbital moments that spin–orbit coupling brings. The real moments on plutonium, and their order, may be quite different, and in many such metals they vanish.", "DFT can miss strong correlation in the 5f bands of plutonium, so the real states at the Fermi level may be quite different.", "r²SCAN can give a metal moments that are too large, or that the real one lacks, and can choose the wrong order."], "caution": "The crystal's structure or ground state is in some doubt; see the notes after the results.", "values": {"mean_charges_e": {"Li": 0.86, "Pu": 1.45, "Sb": -2.01}, "mean_basin_volumes_Å3": {"Li": 3.9, "Pu": 24.4, "Sb": 48.6}}, "structure": {"cell": {"a": 4.593, "c": 7.296}, "sites": [["Li", "1a", 0, 0, 0], ["Li", "2d", "1/3", "2/3", 0.1458], ["Pu", "1b", 0, 0, 0.5], ["Sb", "2d", "1/3", "2/3", 0.7521]], "relaxed_in": "r²SCAN", "starting_structure": "a calculated one from the Open Quantum Materials Database"}, "ground_state": {"method": "r²SCAN", "program": "our DFT code", "energy_above_hull_meV_per_atom": 0, "magnetic_order": "antiferromagnetic", "kind_of_order_is_decided_in_this_method": false}, "notes_on_the_results": {"notes": ["The remaining notes are on the crystal's structure and ground state.", "The magnetic order is undecided, since the lowest states are too close to rank with confidence.", "The ground state's bands, in r²SCAN, touch or overlap only slightly, and that functional can close a real gap.", "Spin–orbit coupling takes the ground state's density of states at the Fermi level from 0.08 to 0.00 per eV per atom."]}, "run_times": {"this_property": ["Our DFT code, r²SCAN single point with Bader charges (12 atoms, 384 k-points, spin-polarised): 47 s on 16 vCPUs (AMD EPYC)."]}}